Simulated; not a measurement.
{"material": "amorphous Hf₆₈Al₃₂ oxynitride with 37% N", "family": "amorphous high-κ oxides", "design": {"base": "Hf", "second": "Al", "second_percent": 32, "third": null, "third_percent": 0, "fourth": null, "fourth_percent": 0, "nitrogen": 37}, "nominal_atomic_percent": {"Al": 12.54, "Hf": 26.64, "N": 22.51, "O": 38.32}, "method": "One cell of this glass, which learned potentials quenched from the melt and DFT then relaxed. One cell's values scatter about the glass's. Springs kept the hot anions from pairing. So fast a quench leaves more disorder than a real glass has, and the composition may really crystallise or unmix. VASP then calculated the cells in r²SCAN+rVV10 at one k-point, without spin. A cell counts as relaxed if no force is over 0.15 eV/Å. A learned potential proposes how the ions follow a strain or a field, and directions in which it slides are pinned. That can leave one cell's modulus a fifth too high. The moduli are Voigt's averages, an upper bound. Neighbours are counted within 1.32 times the cation's usual distance to its three nearest anions, and their means are over the cations. The mean bond length averages each kind of bond's median. The formation energy is from the elements' crystals and molecules, whose runs had their own cutoff and k-meshes, with no correction. The electrons' responses are plain r²SCAN's. The spectrum is of independent electrons on a finer mesh, with the empty bands raised by HSE06's shift. Tauc's line is fitted where α is 30,000 to 200,000 per cm, and no gap is given where it ends well below the cells' lowest transitions. The index is at 633 nm, from ε∞ in a finite field, with that spectrum's dispersion.", "check_against_measurements": {"summary": "Against measurements on dense films and bulk glasses of oxides and oxynitrides, this method's mean error, and its root-mean-square error in a change, were: density 1% low and 5% (45 cases); Young's modulus 18% low and 21% (29 cases); index 1% high and 3% (34 cases); dielectric constant κ 3% low and 37% (76 cases); Tauc gap 13% low and 23% (31 cases, and 1 with no value). Over amorphous materials of all sorts, they were 1% high and 2% for 50 bond lengths, and 1% high and 13% for 53 coordination numbers. No formation energy or thermal conductivity was compared.", "properties": {"density": {"bar": "met", "least_change_taken_as_resolved": "12%"}, "Young's modulus": {"bar": "missed, with an error in a change of 21% (23% among films), against a bar of 11% and 64% for predicting no change", "least_change_taken_as_resolved": "26%"}, "refractive index": {"bar": "missed, with an error in a change of 4.1% among films, against a bar of 3.5% and 19% for predicting no change", "least_change_taken_as_resolved": "7%"}, "dielectric constant κ": {"bar": "missed, with an error in a change of 37% (45% among films), against a bar of 15% and 90% for predicting no change", "least_change_taken_as_resolved": "57%"}, "Tauc gap": {"bar": "missed, with an error in a change of 23%, against a bar of 9% and 39% for predicting no change", "least_change_taken_as_resolved": "26%"}, "mean bond length": {"bar": "missed, with an error in a change of 2.7% among films, against a bar of 2% and 22% for predicting no change", "least_change_taken_as_resolved": "4%"}, "mean coordination number": {"bar": "missed, with an error in a change of 13% (15% among films), against a bar of 10% and 69% for predicting no change", "least_change_taken_as_resolved": "17%"}}}, "atoms_in_the_cell": {"Al": 13, "Hf": 27, "N": 23, "O": 39}, "density_g_per_cm3": 8.299, "youngs_modulus_gpa": 165.881, "mean_coordination": 5.6, "mean_bond_length_angstrom": 2.077, "formation_energy_ev_per_atom": -2.777, "static_dielectric_constant": 20.588, "refractive_index": 2.266, "tauc_gap_ev": 3.433, "bulk_modulus_gpa": 128.267, "shear_modulus_gpa": 64.572, "electronic_dielectric_constant": 4.887, "hse06_gap_between_levels_at_gamma_ev": 3.808, "failures": [], "structure_from_the_learned_potential": {"cubic_cell_side_angstrom": 10.709, "positions_angstrom": {"Al": [[1.781, 0.336, 0.694], [9.577, 9.33, 7.293], [10.552, 7.692, 2.535], [9.953, 1.556, 1.078], [0.359, 8.706, 4.816], [5.562, 9.197, 7.503], [3.939, 8.914, 2.461], [7.942, 8.317, 5.597], [7.867, 6.17, 1.426], [7.69, 4.966, 4.965], [2.247, 7.887, 0.261], [0.946, 7.475, 8.218], [7.963, 9.248, 1.792]], "Hf": [[7.682, 3.803, 9.538], [0.569, 5.548, 5.757], [0.206, 5.515, 0.134], [3.157, 5.002, 9.614], [9.727, 3.978, 3.046], [8.795, 6.487, 8.633], [4.977, 4.959, 1.264], [1.903, 0.57, 3.699], [4.508, 1.144, 2.077], [4.712, 1.773, 7.937], [10.045, 2.528, 6.118], [5.46, 5.651, 7.616], [2.277, 5.984, 2.981], [10.347, 9.558, 9.898], [2.014, 0.08, 7.3], [3.263, 8.072, 5.68], [7.406, 0.365, 10.222], [7.168, 2.694, 1.885], [5.796, 7.561, 10.524], [10.532, 2.691, 9.209], [7.593, 0.975, 7.355], [5.434, 6.442, 3.968], [9.453, 0.269, 3.832], [2.192, 3.284, 7.178], [4.112, 3.489, 4.71], [6.278, 0.23, 4.485], [2.018, 3.028, 1.708]], "N": [[9.572, 4.663, 9.506], [0.785, 1.16, 2.123], [0.744, 1.656, 7.502], [5.04, 5.641, 9.946], [0.59, 6.972, 4.183], [4.127, 3.871, 7.968], [9.522, 9.332, 5.486], [9.013, 2.083, 2.701], [10.344, 7.463, 9.806], [7.72, 10.035, 3.393], [7.307, 5.145, 7.913], [6.086, 6.685, 1.948], [9.495, 4.37, 5.069], [2.432, 4.46, 5.477], [3.606, 7.563, 3.665], [3.119, 2.171, 3.362], [4.808, 10.196, 3.433], [8.538, 2.144, 10.65], [4.209, 4.947, 3.27], [0.628, 9.319, 7.968], [2.787, 4.865, 0.908], [8.785, 10.432, 8.609], [1.207, 7.028, 1.49]], "O": [[6.349, 0.926, 1.134], [3.037, 1.615, 0.606], [8.473, 1.213, 5.515], [1.598, 3.763, 9.237], [3.907, 9.513, 6.915], [1.035, 4.311, 3.085], [8.82, 7.727, 2.057], [6.63, 9.512, 6.066], [8.288, 8.012, 7.356], [0.342, 0.939, 10.292], [6.022, 10.573, 8.534], [6.549, 2.137, 8.902], [7.46, 6.782, 4.826], [5.112, 3.031, 1.364], [1.562, 9.46, 10.637], [5.869, 1.419, 6.31], [4.936, 7.003, 6.024], [7.132, 4.442, 0.718], [5.916, 4.647, 5.388], [0.08, 9.415, 3.165], [3.947, 8.199, 0.759], [1.837, 9.671, 5.264], [0.212, 3.338, 0.711], [2.185, 6.81, 9.472], [10.406, 6.579, 7.259], [0.287, 4.051, 7.141], [2.048, 7.012, 6.784], [7.678, 6.768, 10.389], [6.807, 9.235, 0.429], [5.937, 2.044, 3.55], [9.098, 10.327, 0.806], [8.847, 2.536, 7.814], [2.794, 10.242, 2.041], [5.585, 7.729, 8.477], [3.218, 0.755, 8.703], [9.551, 5.447, 1.614], [3.266, 1.777, 6.26], [0.359, 1.342, 4.804], [7.639, 4.491, 3.194]]}}, "structure_relaxed_by_dft": {"cubic_cell_side_angstrom": 10.696, "positions_angstrom": {"Al": [[1.785, 0.339, 0.688], [9.56, 9.322, 7.286], [10.536, 7.681, 2.531], [9.956, 1.587, 1.076], [0.348, 8.69, 4.816], [5.555, 9.178, 7.485], [3.938, 8.891, 2.466], [7.931, 8.306, 5.594], [7.864, 6.171, 1.426], [7.692, 4.96, 4.965], [2.244, 7.882, 0.264], [0.935, 7.459, 8.213], [7.948, 9.246, 1.785]], "Hf": [[7.656, 3.799, 9.515], [0.588, 5.541, 5.764], [0.221, 5.511, 0.106], [3.148, 5.005, 9.605], [9.72, 4.002, 3.035], [8.78, 6.482, 8.618], [4.992, 4.951, 1.254], [1.901, 0.553, 3.703], [4.497, 1.13, 2.066], [4.702, 1.744, 7.945], [10.02, 2.527, 6.114], [5.448, 5.645, 7.622], [2.274, 5.974, 2.98], [10.333, 9.555, 9.893], [1.998, 0.073, 7.289], [3.255, 8.047, 5.687], [7.379, 0.366, 10.204], [7.167, 2.688, 1.877], [5.788, 7.568, 10.499], [10.505, 2.689, 9.191], [7.586, 0.973, 7.34], [5.432, 6.429, 3.964], [9.445, 0.281, 3.815], [2.196, 3.271, 7.165], [4.156, 3.467, 4.679], [6.267, 0.247, 4.49], [2.022, 3.019, 1.709]], "N": [[9.545, 4.66, 9.497], [0.791, 1.151, 2.117], [0.731, 1.658, 7.5], [5.051, 5.621, 9.914], [0.585, 6.961, 4.176], [4.125, 3.837, 7.984], [9.499, 9.332, 5.477], [9.014, 2.106, 2.701], [10.335, 7.446, 9.792], [7.71, 10.053, 3.38], [7.297, 5.132, 7.879], [6.082, 6.677, 1.939], [9.489, 4.361, 5.067], [2.449, 4.453, 5.476], [3.608, 7.544, 3.675], [3.113, 2.158, 3.352], [4.809, 10.175, 3.432], [8.52, 2.151, 10.642], [4.206, 4.934, 3.261], [0.62, 9.298, 7.952], [2.78, 4.878, 0.915], [8.777, 10.436, 8.593], [1.208, 7.029, 1.495]], "O": [[6.339, 0.927, 1.132], [3.039, 1.618, 0.589], [8.455, 1.214, 5.5], [1.566, 3.805, 9.225], [3.907, 9.498, 6.905], [1.044, 4.3, 3.087], [8.807, 7.728, 2.053], [6.624, 9.506, 6.058], [8.273, 8.008, 7.35], [0.342, 0.942, 10.281], [6.011, 10.551, 8.518], [6.547, 2.112, 8.894], [7.45, 6.773, 4.824], [5.1, 3.021, 1.365], [1.557, 9.453, 10.623], [5.856, 1.425, 6.304], [4.925, 6.988, 6.025], [7.119, 4.435, 0.716], [5.92, 4.633, 5.367], [0.081, 9.412, 3.167], [3.944, 8.163, 0.767], [1.832, 9.647, 5.265], [0.206, 3.327, 0.716], [2.173, 6.804, 9.475], [10.387, 6.571, 7.25], [0.289, 4.045, 7.132], [2.047, 6.979, 6.799], [7.666, 6.758, 10.377], [6.79, 9.228, 0.424], [5.899, 2.053, 3.552], [9.079, 10.318, 0.791], [8.824, 2.549, 7.802], [2.815, 10.234, 2.026], [5.591, 7.717, 8.461], [3.201, 0.727, 8.708], [9.545, 5.453, 1.594], [3.252, 1.741, 6.267], [0.362, 1.333, 4.807], [7.632, 4.496, 3.184]]}}, "run_times": ["melt and quench on the learned potential PET-MAD-S 1.6 (with VASP's single points, to correct its pressure), 6 runs (97 to 102 atoms): 5,177 to 5,506 s each on 4 vCPUs (AMD EPYC).", "r²SCAN+rVV10 relaxation in VASP, 6 runs (97 to 102 atoms): 292 to 2,593 s each on 16 vCPUs (AMD EPYC).", "r²SCAN response to a field in VASP, 4 runs (97 to 102 atoms): 1,085 to 1,792 s each on 16 vCPUs (AMD EPYC, Intel Xeon).", "r²SCAN+rVV10 force constants in VASP, 4 runs (97 to 102 atoms): 401 to 1,093 s each on 16 vCPUs (AMD EPYC, Intel Xeon).", "r²SCAN+rVV10 elastic constants in VASP, 6 runs (97 to 102 atoms): 669 to 1,359 s each on 16 vCPUs (AMD EPYC, Intel Xeon).", "HSE06 levels in VASP, 4 runs (97 to 102 atoms): 143 to 255 s each on 16 vCPUs (AMD EPYC, Intel Xeon).", "r²SCAN optical spectrum in VASP, 4 runs (97 to 102 atoms): 553 to 1,266 s each on 16 vCPUs (AMD EPYC, Intel Xeon)."]}